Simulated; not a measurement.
{"formula": "Mg2Ag2Ga", "space_group": "C2/m", "property": "relaxed structure and formation energy", "method": {"name": "r²SCAN", "program": "dft", "known_error": "On alloys and other crystals with few anions or none in our tests, it missed measured formation enthalpies by 0.05 eV per atom and volumes by 1.5% on average. Its competing phases and elements may have used any of our builds. Put on one zero, their energies agreed within 0.13 meV per atom in nine of ten, but about one magnetic run in fifty ended in another state."}, "notes": ["A learned potential took the relaxation's first steps, and DFT finished it. No distortion of lower symmetry was looked for, except any that an order of spins or orbitals brings, so the crystal may be unstable against one.", "The hull is built from a list of measured and predicted phases of these elements, in the same method. Most of those were relaxed by a learned potential and then loosely by DFT, which in a few left the potential's cell as it was.", "In our tests the cohesive energies of 22 transition metals missed by 0.4 eV per atom on average, and a compound carries its elements' errors in proportion.", "The states at the Fermi level are averaged over about 0.1 eV.", "A label such as Mg1 counts that element's sites, in the structure's order.", "The formation energy is relative to hcp Mg, fcc Ag and α-Ga.", "Our list of phases has no other structure of this formula, so none was compared."], "values": {"formation_energy_eV_per_atom": -0.148, "energy_above_hull_meV_per_atom": 30, "cohesive_energy_eV_per_atom": 2.55, "band_gap_eV": 0.0, "states_at_fermi_level_per_eV_per_atom": 0.28, "unenhanced_sommerfeld_coefficient_mJ_per_K2_per_mol_of_atoms": 0.67, "density_g_per_cm3": 6.12, "volume_Å3_per_atom": 18.14, "magnetic_order": "none", "dimensions_of_bonding": 3, "is_polar": false, "nearest_neighbours_Å": {"Ag–Ga": 2.65, "Mg–Ag": 2.85, "Mg–Ga": 2.87}, "neighbours": {"Mg1": "3 Ga (1 at 2.87 and 2 at 2.94 Å), 6 Ag (2 at 2.92, 2 at 2.94 and 2 at 2.96 Å) and 4 Mg (2 at 3.05 and 2 at 3.40 Å)", "Mg2": "5 Ag (1 at 2.85, 2 at 2.89 and 2 at 2.95 Å), 2 Ga at 2.92 Å and 6 Mg (2 at 3.05, 2 at 3.27 and 2 at 3.40 Å)", "Ag1": "3 Ga (1 at 2.73 and 2 at 2.75 Å), 5 Ag (1 at 2.87, 2 at 2.98 and 2 at 3.05 Å) and 4 Mg (2 at 2.94 and 2 at 2.96 Å) [anticuboctahedron]", "Ag2": "1 Ga at 2.65 Å, 7 Mg at 2.85 to 2.95 Å and 3 Ag (1 at 2.87 and 2 at 3.05 Å)", "Ga": "4 Ag (1 at 2.65, 1 at 2.73 and 2 at 2.75 Å), 5 Mg (1 at 2.87, 2 at 2.92 and 2 at 2.94 Å) and 2 Ga at 3.05 Å"}, "lowest_mixture_of_other_formulas": [{"formula": "MgAgGa", "space_group": "P-62m", "share_of_atoms": 0.6, "formation_energy_eV_per_atom": -0.156, "structure_is_by_analogy": true}, {"formula": "MgAg", "space_group": "Pm-3m", "share_of_atoms": 0.4, "formation_energy_eV_per_atom": -0.211, "structure_is_from": "the Materials Project"}], "energy_above_that_mixture_meV_per_atom": 30}, "structure": {"cell": {"a": 10.746, "b": 3.049, "c": 11.806, "beta": 110.33}, "sites": [["Mg", "4i", 0.0459, 0, 0.1861], ["Mg", "4i", 0.1981, 0, 0.5976], ["Ag", "4i", 0.3609, 0, 0.9816], ["Ag", "4i", 0.4672, 0, 0.6078], ["Ga", "4i", 0.3164, 0, 0.196]], "relaxed_in": "r²SCAN", "before_relaxation": {"source": "a calculated one from the Alexandria database", "space_group": "C2/m", "cell": {"a": 10.917, "b": 3.124, "c": 11.749, "beta": 110.83}, "sites": [["Mg", "4i", 0.046, 0, 0.1856], ["Mg", "4i", 0.1977, 0, 0.5979], ["Ag", "4i", 0.3615, 0, 0.9817], ["Ag", "4i", 0.4644, 0, 0.6082], ["Ga", "4i", 0.3152, 0, 0.1958]]}}, "notes_on_the_results": {"notes": ["No lower state came from starting with parallel spins."]}, "run_times": {"relaxation_and_ground_state": ["The learned potential PET-MAD, first guess at the structure, which DFT may not use (10 atoms): 10 s on 4 vCPUs (AMD EPYC).", "r²SCAN single point, 2 runs (10 atoms): 10 s (225 k-points, light settings) and 19 s (64 k-points, spin-polarised) on 4 vCPUs (AMD EPYC).", "r²SCAN single point, 3 runs (10 atoms): from 8 s to 8 s (both of those: 225 k-points, spin-polarised, light settings) on 16 vCPUs, summing to 24 s.", "r²SCAN relaxation, 2 runs (10 atoms): 8 s (216 k-points, 6 steps) and 17 s (540 k-points, 4 steps) on 16 vCPUs (AMD EPYC).", "r²SCAN single point with band energies (10 atoms, 324 k-points, bands at 333 k-points): 13 s on 16 vCPUs (AMD EPYC).", "Together these used 19 vCPU-minutes."]}}